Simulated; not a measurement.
{"formula": "BaGeO3", "space_group": "C2/c", "property": "point defect", "of": {"defect": "interstitial H"}, "method": {"name": "r²SCAN supercell at one k-point, searched from several starting structures in PBEsol, corrected for its size, and set against HSE06's band edges", "program": "VASP 6.6.1, with our DFT code for the band edges and the permittivity, and pydefect 0.10.1 for the correction", "known_error": "Hydrogen's levels were 0.07 eV from measured ones on average in eight semiconductors, though in wide gaps it came out deep where a shallow state is also seen; formation energies were 0.5 eV off for Schottky and Frenkel pairs, nearly all in halides, and a like calculation of neutral oxygen vacancies was 0.8 eV off."}, "notes": ["Charges from +1 to −1 were calculated, in a supercell of 90 atoms whose images lie 11.7 Å apart. There, at one mean-value k-point, away from Γ, VASP relaxed eleven defect structures with PBEsol, and then, with r²SCAN, the best at each charge that the defect held. A relaxation stops, often at its first step in the second functional, once it is predicted to gain under 4 meV more in the first or 8 meV in the second, and that gain is counted. One that runs out of steps may have up to 50 meV left. The size correction (after Kumagai and Oba) uses a static permittivity of 7.2 to 8.8 by axis.", "Only its likeliest places were calculated, so a lower one may have been missed. Only the nearest neighbours are listed, so longer bonds may be left out. HSE06 often makes so wide a gap too narrow, by a few tenths of an eV or, in the widest, by over 2 eV, so levels may lie further from one edge or both than is given, and one just inside the true gap may be missed. The edges' error also passes into the formation energies of charged states, and of those with a shallow or localised carrier.", "The remaining notes are on the crystal's structure and ground state.", "The gap in r²SCAN is typically 20 to 30% too narrow, by our tests."], "caution": "Some of these results are doubtful; see the notes after them.", "values": {"host_band_gap_eV": 5.42, "stable_charges": [1, -1], "transition_levels": [{"charges": "+1/-1", "above_valence_band_eV": 3.97, "below_conduction_band_eV": 1.44}], "formation_energy_with_fermi_level_at_valence_band_top_eV": {"+1": -2.34, "-1": 5.61}, "formation_energy_with_fermi_level_in_mid_gap_eV": 0.37, "growth_for_these_energies": {"favours_the_defect": "most", "chemical_potentials_from_elements_at_0_K_eV": {"H": -0.71}, "in_equilibrium_with": ["H₂ gas at 1000 K and 1 bar"]}}, "structure": {"cell": {"a": 13.221, "b": 7.651, "c": 11.681, "beta": 111.69}, "sites": [["Ba", "4c", 0.25, 0.25, 0], ["Ba", "8f", 0.0869, 0.2404, 0.4993], ["Ge", "4e", 0, 0.8319, 0.25], ["Ge", "8f", 0.1243, 0.4577, 0.2468], ["O", "4e", 0, 0.3635, 0.25], ["O", "8f", 0.0479, 0.069, 0.8919], ["O", "8f", 0.1093, 0.3078, 0.7484], ["O", "8f", 0.1253, 0.409, 0.1037], ["O", "8f", 0.2212, 0.4085, 0.3885]], "relaxed_in": "r²SCAN", "starting_structure": "a calculated one from the Alexandria database"}, "ground_state": {"method": "r²SCAN", "program": "our DFT code", "energy_above_hull_meV_per_atom": 0, "magnetic_order": "none"}, "notes_on_the_results": {"notes": ["Aligned by the mean electrostatic potential, HSE06's valence-band top lies 0.79 eV below r²SCAN's, and its conduction-band bottom 0.38 eV above r²SCAN's, whose gap is 4.25 eV with the supercell's settings. Unless it is said below, a deep level stays put while those edges move, so its depth changes by that edge's shift.", "The level (+1/−1) takes more than one electron at once (negative U), and there the charge 0 lies 0.42 eV higher with its electron self-trapped (and its self-interaction taken out).", "At a charge of +1, it has 1 O at 1.00 Å, and one O atom has moved 0.8 Å towards it. At a charge of −1, it has 1 Ge at 1.65 Å.", "The following capture's numbers are only for information, and aren't settled, since one of its two states is never stable. At a charge of 0 the defect can capture a hole from the valence-band top, which frees 4.39 eV. The atoms then move, by 4.5 amu^½ Å in mass-weighted distance, and give 2.35 eV to phonons, so the emission peaks at 2.05 eV. Of that relaxation, 0.37 eV is the correction for the cell's size, mostly for the ions' polarisation beyond it. The motion and its forces are only those within the cell. By the forces that set off that motion, the phonons' mean energy is 55 meV, and so the Huang–Rhys factor is 42. That makes the band 0.85 eV wide at half its height in the cold, and 0.95 eV at 300 K. The two states' parabolas cross 0.45 eV up, which is the classical barrier to capture without light. Any error in HSE06's gap passes into these energies. This capture is at the level (+1/0), 4.39 eV above the valence-band top and 1.02 eV below the conduction-band bottom. That isn't among the levels above, since the state at a charge of 0 misses being stable by 0.42 eV where it comes nearest. In that state the electron traps itself. 35% of its orbital is on one Ge, with 50% in all on three O nearby. The Ge's 4 bonds to O, of 1.72 to 1.80 Å, lengthen by between 0.05 and 0.21 Å. The Ge moves 0.27 Å relative to those neighbours.", "With the Fermi level at the valence-band top, the formation energy is 2.06 eV at a charge of 0. By these runs that charge is never stable.", "H₂ is taken as no richer than at 1000 K and 1 bar, and all else is at 0 K. Steam and hydrogen's other gaseous compounds are counted only as solids at 0 K, so in a crystal that hydrogen reduces easily the true formation energy is higher. With the Fermi level less than 2.34 eV above the valence-band top its energy is below zero, so it would form until it had pushed the Fermi level back."]}, "run_times": {"this_property": ["Our DFT code, r²SCAN single point (30 atoms, 18 k-points): 13 s on 4 vCPUs (AMD EPYC).", "Our DFT code, HSE06 single point with band energies (30 atoms, 15 k-points, bands at 1 k-point): 3.1 min on 16 vCPUs (AMD EPYC).", "Our DFT code, r²SCAN single point with band energies (30 atoms, 42 k-points, bands at 4 k-points): 9 s on 16 vCPUs (AMD EPYC).", "Our DFT code, r²SCAN DFPT Γ-point phonons, permittivity and Born charges with their ground state (30 atoms, 18 k-points, further k-points of its own for the field's response): 1.8 min on 16 vCPUs (AMD EPYC).", "pydefect, finite-size charge corrections, 15 runs: 2 to 4 s each on 4 vCPUs (AMD EPYC), summing to 40 s.", "Its runs, timed or not, include those on the perfect crystal, and any on an element, but not those behind its hull of competing phases."]}}